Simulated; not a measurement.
{"formula": "Ca2Rh2Zn15", "space_group": "R-3m", "property": "orbital make-up of the electronic states", "method": {"name": "r²SCAN, with Löwdin's projections of the states", "program": "our DFT code", "known_error": "In our tests on 61 crystals, our DFT code and VASP agreed within 0.05 eV on a centre and 1 point on a share nine times in ten, but another choice of orbitals often changes a share by 10 to 60% of itself, and typically moves a centre by 0.1 eV, or by 0.3 for an early metal's d and 0.7 for a metal's p."}, "notes": ["Our DFT code projects the states on free atoms' orbitals, made orthogonal by Löwdin's method, and our own script averages over energy, so counts and shares are approximate.", "A shell's centre is the mean energy of the middle 80% of its filled states, over all its element's atoms, and its marks are the means around their 10% and 90% points. Its count includes its share of the bonds, so a formally empty shell has one too.", "In our tests against measurement (in arXiv:1505.05245 and arXiv:2007.11150), r²SCAN put the d states of Zn and Cd 1.6 to 3.2 eV too high.", "Energies are from the Fermi level, and states are counted down to −12 eV, or −17 for Zn 3d. A shell may have gaps between its marks, so its centre is a mean and needn't be a level. Weight in a distant band can pull a mark far out, and the centre too.", "Densities of states are of both spins, and are converged to about 5%, except beside narrow peaks and in dips. Those at the Fermi level are averaged over about 0.1 eV, so beside a steep edge they take in its tail.", "The empty d shell of Ca is projected on for the shares, and not for the counts.", "The d shell of Ca is wide enough to take in part of the neighbours' states, so its weight at the Fermi level can be too high."], "caution": "Some of these results are doubtful; see the notes after them.", "values": {"filled_shells": {"Rh 4d": {"electrons_per_atom": 8.8, "centre_eV": -2.08, "lower_mark_eV": -4.2, "upper_mark_eV": -0.7}, "Zn 3d": {"electrons_per_atom": 10.0, "centre_eV": -7.62, "lower_mark_eV": -8.3, "upper_mark_eV": -7.0}}, "states_at_the_fermi_level_per_eV_per_atom": 0.39, "mean_states_per_eV_per_atom_in_ranges_from_the_fermi_level": {"−1.5 to 0 eV": 0.46, "−0.3 to 0 eV": 0.38, "0 to 0.3 eV": 0.29, "0 to 1.5 eV": 0.29}, "shares_at_the_fermi_level_percent": {"Rh 4d": 22, "Ca 3d": 15, "Zn 3d": 2, "the rest": 61}, "states_at_the_fermi_level_per_eV_per_atom_of_its_element": {"Ca 3d": 0.55, "Rh 4d": 0.79, "Zn 3d": 0.009}}, "structure": {"cell": {"a": 8.938, "c": 12.87}, "sites": [["Ca", "6c", 0, 0, 0.3367], ["Rh", "6c", 0, 0, 0.1069], ["Zn", "9d", 0.5, 0, 0.5], ["Zn", "18f", 0.2828, 0, 0], ["Zn", "18h", 0.1651, 0.8349, 0.1822]], "relaxed_in": "r²SCAN", "starting_structure": "a calculated one from the Alexandria database"}, "ground_state": {"method": "r²SCAN", "program": "our DFT code", "energy_above_hull_meV_per_atom": 41, "magnetic_order": "none"}, "notes_on_the_results": {"notes": ["Within 1.5 eV of the Fermi level the density of states, per eV and atom and averaged over about 0.1 eV, is highest (0.59) at −0.60 eV. Within 1.5 eV of the Fermi level it is lowest (0.22) at +0.30 eV.", "The rest of the states lies in shells that aren't named, such as most elements' outer s, or in no orbital, as between the atoms. At the Fermi level it is so large that the named shells are a poor description. Most metals' empty p shells aren't projected on, so their neighbours' counts and shares take in part of that weight."]}, "run_times": {"this_property": ["Our DFT code, r²SCAN single point with density of states, 2 runs (19 atoms, 6×6×6 k-mesh, 10×10×10 k-mesh for the density of states): 32 to 39 s each on 16 vCPUs (AMD EPYC).", "Of these, the runs added for the analysis of the shells (methods run: r²SCAN) used 10 vCPU-minutes.", "Of these, the runs added for the analysis of the Fermi level (methods run: r²SCAN) used 8.5 vCPU-minutes.", "A calculation may also rest on runs that weren't added for it."]}}